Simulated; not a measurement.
{"material": "amorphous Si₃N₄", "defect": "Bi in place of Si", "method": "These results are calculated by density functional theory, in the hybrid HSE06 unless a key names another functional. The film is modelled by 6 periodic cells, with no surface, which were chosen from 32 for a low energy, a wide gap and few dangling bonds. First learned NEP potentials quenched them from the melt at about 20 K/ps and a chosen density, with springs against gas molecules, and the learned PET-MAD-S 1.6 annealed those. r²SCAN then aged each by keeping whichever of over 100 local disturbances lowered it, and r²SCAN+rVV10 relaxed it to zero stress. Plain r²SCAN then relaxed its atoms once more. Each site is a random Si atom of a cell. The film only relaxes about the defect, and isn't melted or annealed with it, so an impurity that was there during growth may be bonded otherwise. Our plane-wave PAW DFT code relaxed each charge at fixed volume and spin, first in r²SCAN (500 eV) from distorted starts and from the neighbouring charges' structures, and then in HSE06 (450 eV) from the best of those, at Γ. Spin–orbit coupling and zero-point motion are left out. Charged cells have Kumagai and Oba's correction, and vertical levels that of Gake et al., both in our own code, with the film's dielectric constants from perturbation theory in r²SCAN, at Γ in one to three of its cells.", "known_error": "In our tests, mostly on vacancies, H and main-group guests in oxides and nitrides, a site's thermodynamic level in HSE06 moved by 0.05 eV in VASP at the same structures (root mean square), by 0.2 in a cell four times as large, and by 0.2 with 60% more starts, which moved a mean of six sites by 0.1. Most hardly moved, and a few by 1 eV or more. Those starts moved HSE06's vertical levels by 0.4 eV, and formation energies in both HSE06 and r²SCAN by 0.2, apart from two sites in Si₃N₄. Where we compared them, HSE06's gaps of such cells lay from about 1.5 eV under measured ones (SiO₂ and AlN) to about 1 over (Nb₂O₅), so whether a level near an edge is in a real film's gap isn't settled.", "check_against_measurements": "We found no measured level of an identified defect in an amorphous nitride. In HSE06, eleven vertical levels in amorphous oxides were 0.9 eV from measured absorption, photoemission and detrapping energies (root mean square), which misses our bar of 0.6, though an absorption also has the attraction that these leave out. The error in a change was 1.2 eV, against 2.1 for predicting none. HSE06's thermodynamic levels in two silicate glasses failed against redox potentials in melts: under 80% of pairs were in order, and changes were worse than predicting none. A melt compensates each charge and these cells don't, and the errors follow the defect's charge, by about 1 eV for each unit.", "definitions": "A level is the Fermi level at which two relaxed charges are equal in energy, whatever barrier lies between them. A vertical level keeps the atoms of its first charge, and has no attraction between electron and hole. Each method's edges are its own highest filled and lowest empty levels of the same cell with nothing added. They can be tail states, and they and the film's own traps can lie on the miscoordinated atoms that a fast quench leaves. U is the level at which a charge gains an electron less that at which it loses one. It is given only at sites where every carrier is on or beside the defect, and the spin on the Bi changes in both steps with no bond between anions made or broken, so its mean needn't be the difference of the mean levels. A carrier counts as spread if under about half of it lies in a sphere of 15 atoms' volume. So small a cell can't hold a shallow, hydrogen-like state. A state with no unpaired electron is spin-restricted. Each method has its own state of each charge, which is the lowest that it found, except that one with a spread carrier has to be 0.7 eV lower to count, and one with a carrier trapped elsewhere 0.5 eV. Charges that weren't tried can be lower, as the film itself can trap further carriers. A bond is any contact within 0.45 Å of the covalent radii's sum that no third atom bridges at over 80°. Formation energies have the Fermi level at the method's own valence edge, and exchange atoms with rhombohedral Bi and Si. They leave out what the glass itself gained, where undoing the defect shows a gain. If the Bi held all the change, its formal valence would be the charge plus 4. An atom's spin or share is that in its Voronoi cell.", "charges_tried": ["+1", "0", "−1", "−2"], "site": "5 of 6", "place_angstrom": [1.4, 4.75, 3.05], "bonds_of_the_Si_that_was_there_in_r2scan": "N at 1.70, N at 1.73, N at 1.76, N at 2.23 Å", "the_host_cells_atoms_by_number_of_bonds_in_r2scan": {"N": {"3": 62, "4": 2}, "Si": {"4": 46, "5": 2}}, "structure_before_relaxing_made_from_the_r2scan_host": {"lattice_angstrom": [[10.525, -0.231, 0.111], [-0.231, 10.888, -0.115], [0.111, -0.115, 10.634]], "positions_angstrom": {"N1": [6.14, 2.13, 5.63], "N2": [4.15, 8.65, 9.41], "N3": [0.0, 9.87, 6.11], "N4": [9.1, 1.1, 1.69], "N5": [2.66, 4.14, 2.03], "N6": [0.7, 3.73, 5.88], "N7": [0.6, 5.98, 2.21], "N8": [2.1, 9.37, 7.78], "N9": [10.3, 8.04, 4.06], "N10": [5.44, 8.87, 4.57], "N11": [0.12, 5.37, 7.87], "N12": [2.52, 6.54, 8.42], "N13": [10.25, 6.74, 10.46], "N14": [2.95, 8.1, 3.12], "N15": [2.86, 10.4, 5.28], "N16": [4.92, 2.4, 8.09], "N17": [0.61, 7.28, 6.35], "N18": [9.26, -0.08, 9.71], "N19": [9.66, 2.34, 9.97], "N20": [4.09, 3.38, 10.2], "N21": [3.01, 10.22, 1.38], "N22": [3.93, 6.18, 0.25], "N23": [1.98, 7.76, 0.43], "N24": [7.97, 9.68, 3.12], "N25": [8.22, 8.2, 5.68], "N26": [0.35, 0.19, 3.72], "N27": [6.12, 10.61, 1.55], "N28": [1.26, 1.12, 6.49], "N29": [5.15, 4.62, 6.05], "N30": [10.47, 2.83, 3.38], "N31": [7.03, 5.16, 3.85], "N32": [1.1, 1.26, 0.99], "N33": [8.49, 5.02, 9.68], "N34": [3.44, 2.35, 5.84], "N35": [2.41, 1.85, 3.49], "N36": [1.78, 5.57, 4.56], "N37": [8.13, 8.81, 0.47], "N38": [6.83, 9.54, 8.66], "N39": [6.42, 5.4, 0.99], "N40": [5.69, 7.95, 1.97], "N41": [5.95, 7.3, 7.39], "N42": [8.55, 3.98, 1.61], "N43": [3.24, 7.78, 5.89], "N44": [8.38, 3.35, 5.62], "N45": [6.32, 7.19, 10.03], "N46": [8.67, 6.76, 2.26], "N47": [4.72, 10.14, 7.23], "N48": [7.15, 2.58, 10.06], "N49": [4.84, 0.74, 3.73], "N50": [4.03, 1.66, 1.36], "N51": [7.44, 1.88, 3.26], "N52": [3.21, 0.65, 9.47], "N53": [7.64, 5.71, 6.67], "N54": [7.04, 10.66, 5.75], "N55": [5.97, 4.81, 8.76], "N56": [2.23, 3.36, 8.13], "N57": [9.67, 5.49, 4.77], "N58": [7.55, 1.21, 7.78], "N59": [4.93, 3.42, 3.47], "N60": [4.44, 6.27, 3.86], "N61": [1.66, 4.91, 10.36], "N62": [8.75, 7.65, 8.43], "N63": [0.15, 9.09, 1.59], "N64": [9.34, 1.27, 5.51], "Si65": [6.0, 5.54, 7.22], "Si66": [1.6, 10.38, 6.49], "Si67": [8.34, 9.19, 9.41], "Si68": [9.95, 9.41, 3.14], "Si69": [3.11, 4.68, 0.42], "Si70": [2.07, 8.8, 1.75], "Si71": [3.39, 1.04, 4.69], "Si72": [2.76, 0.76, 0.57], "Si73": [5.68, 3.25, 9.38], "Si74": [6.94, 5.61, 9.91], "Si75": [6.44, 10.62, 7.35], "Si76": [4.68, 0.23, 2.08], "Si77": [8.56, 3.54, 10.53], "Si78": [7.62, 5.35, 2.2], "Si79": [7.73, 0.42, 2.46], "Si80": [8.31, 1.43, 9.26], "Si81": [0.03, 0.45, 5.46], "Si82": [3.52, 10.02, 8.53], "Si83": [10.05, 1.04, 0.24], "Si84": [0.92, 6.4, 0.55], "Si85": [4.72, 7.88, 3.34], "Si86": [3.43, 2.38, 8.95], "Si87": [5.4, 6.75, 0.8], "Si88": [5.9, 2.08, 3.99], "Si89": [7.67, 7.37, 7.05], "Si90": [4.92, 2.91, 6.47], "Si91": [7.75, 1.63, 6.09], "Si92": [7.14, 9.31, 4.81], "Si93": [3.21, 7.25, 9.87], "Si94": [9.61, 6.15, 8.97], "Si95": [9.91, 2.84, 5.18], "Si96": [3.59, 2.8, 2.58], "Si97": [9.41, 7.81, 1.01], "Si98": [4.15, 9.3, 5.74], "Si99": [8.1, 4.95, 5.23], "Si100": [0.47, 5.53, 5.91], "Si101": [5.34, 4.91, 4.3], "Si102": [8.87, 2.61, 2.54], "Si103": [2.08, 7.7, 7.17], "Si104": [0.91, 1.52, 2.78], "Si105": [9.96, 6.51, 3.39], "Si106": [2.89, 6.87, 4.43], "Si107": [6.92, 9.07, 1.65], "Si108": [1.61, 4.97, 8.63], "Si109": [10.02, 8.13, 5.72], "Si110": [5.72, 8.21, 8.82], "Si111": [1.89, 2.71, 6.55], "Bi112": [1.4, 4.75, 3.05]}}, "gap_in_hse06_ev": 4.1, "gap_in_r2scan_ev": 3.12, "levels": [{"charges": "+1/0", "above_valence_edge_in_hse06_ev": 0.26, "below_conduction_edge_in_hse06_ev": 3.84, "above_valence_edge_in_r2scan_ev": -0.23}, {"charges": "0/−1", "above_valence_edge_in_hse06_ev": 0.94, "below_conduction_edge_in_hse06_ev": 3.16, "above_valence_edge_in_r2scan_ev": 0.42}, {"charges": "−1/−2", "above_valence_edge_in_hse06_ev": 4.2, "below_conduction_edge_in_hse06_ev": -0.1, "above_valence_edge_in_r2scan_ev": 3.52, "notes_on_hse06": ["Here it lies above the conduction edge, so charge −2 is at best metastable."]}], "vertical_levels": [{"from_charge": "+1", "to_charge": "0", "above_valence_edge_in_hse06_ev": 0.89, "below_conduction_edge_in_hse06_ev": 3.22}, {"from_charge": "0", "to_charge": "−1", "above_valence_edge_in_hse06_ev": 1.54, "below_conduction_edge_in_hse06_ev": 2.56}, {"from_charge": "−1", "to_charge": "0", "above_valence_edge_in_hse06_ev": 0.41, "below_conduction_edge_in_hse06_ev": 3.7}, {"from_charge": "−2", "to_charge": "−1", "above_valence_edge_in_hse06_ev": 2.32, "below_conduction_edge_in_hse06_ev": 1.79}], "u_by_charge_in_hse06_ev": {"0": 0.68, "−1": 3.26}, "states_in_hse06": [{"charge": "+1", "unpaired_electrons": 0, "lowest_of_the_charges_tried_at_fermi_levels": "below 0.26 eV", "formation_energy_in_r2scan_ev": 4.6, "correction_included_in_hse06_ev": 0.42, "bonds_of_the_added_Bi": "N at 2.08, N at 2.09, N at 2.10, N at 2.28, N at 2.63 Å", "other_minima": [{"uncorrected_energy_over_this_in_hse06_ev": -0.07, "unpaired_electrons": 2, "carriers": "some trapped elsewhere in the film"}], "unpaired_electrons_tried_in_either_method": [0, 2], "starts": {"HSE06": 2, "r²SCAN": 14}, "largest_force_ev_per_angstrom": 0.033, "relaxed_positions_of_atoms_that_moved_over_0.15_angstrom": {"N5": [2.87, 4.08, 1.89], "N30": [10.33, 2.66, 3.39], "N36": [1.84, 5.79, 4.94], "N43": [3.25, 7.91, 5.97], "Si96": [3.71, 2.74, 2.48], "Si100": [0.41, 5.61, 6.04], "Si106": [2.93, 7.01, 4.55], "Bi112": [1.43, 4.49, 3.34]}}, {"charge": "0", "unpaired_electrons": 1, "carriers": "on or beside the defect", "lowest_of_the_charges_tried_at_fermi_levels": "above 0.26 eV and below 0.94 eV", "formation_energy_in_r2scan_ev": 4.38, "bonds_of_the_added_Bi": "N at 2.12, N at 2.13, N at 2.17, N at 2.43 Å", "atoms_with_most_spin": [{"atom": "N36", "spin": 0.27, "from_the_added_atom_angstrom": 2.2, "bonds": "Si at 1.66, Si at 1.78, Bi at 2.17 Å"}, {"atom": "Bi112", "spin": 0.17}, {"atom": "N30", "spin": 0.15, "from_the_added_atom_angstrom": 2.4, "bonds": "Si at 1.74, Si at 1.84, Si at 1.84, Bi at 2.43 Å"}, {"atom": "N5", "spin": 0.13, "from_the_added_atom_angstrom": 2.1, "bonds": "Si at 1.67, Si at 1.67, Bi at 2.12 Å"}], "unpaired_electrons_tried_in_either_method": [1], "starts": {"HSE06": 1, "r²SCAN": 12}, "largest_force_ev_per_angstrom": 0.02, "relaxed_positions_of_atoms_that_moved_over_0.15_angstrom": {"N5": [2.96, 4.13, 1.87], "N7": [0.66, 6.13, 2.25], "N17": [0.51, 7.38, 6.48], "N30": [10.27, 2.59, 3.41], "N36": [1.87, 5.82, 5.05], "N43": [3.26, 7.94, 5.99], "Si96": [3.71, 2.76, 2.46], "Si100": [0.42, 5.62, 6.05], "Si106": [2.94, 7.01, 4.59], "Bi112": [1.49, 4.51, 3.35]}}, {"charge": "−1", "unpaired_electrons": 0, "carriers": "on or beside the defect", "lowest_of_the_charges_tried_at_fermi_levels": "above 0.94 eV", "formation_energy_in_r2scan_ev": 4.8, "correction_included_in_hse06_ev": -0.03, "bonds_of_the_added_Bi": "N at 2.18, N at 2.18, N at 2.21, N at 2.56 Å", "unpaired_electrons_tried_in_either_method": [0, 2], "starts": {"HSE06": 1, "r²SCAN": 20}, "largest_force_ev_per_angstrom": 0.023, "relaxed_positions_of_atoms_that_moved_over_0.15_angstrom": {"N4": [8.98, 1.02, 1.6], "N5": [3.06, 4.2, 1.88], "N7": [0.68, 6.2, 2.24], "N17": [0.49, 7.39, 6.51], "N30": [10.2, 2.51, 3.43], "N36": [1.93, 5.8, 5.12], "N43": [3.28, 7.96, 6.0], "N64": [9.31, 1.26, 5.68], "Si96": [3.72, 2.79, 2.44], "Si100": [0.46, 5.63, 6.05], "Si102": [8.76, 2.49, 2.52], "Si106": [2.95, 6.99, 4.63], "Bi112": [1.5, 4.52, 3.37]}}, {"charge": "−2", "unpaired_electrons": 1, "carriers": "on or beside the defect", "formation_energy_in_r2scan_ev": 8.31, "correction_included_in_hse06_ev": 0.3, "bonds_of_the_added_Bi": "N at 2.13, N at 2.15, Si at 2.74 Å", "atoms_with_most_spin": [{"atom": "Bi112", "spin": 0.33}, {"atom": "Si106", "spin": 0.19, "from_the_added_atom_angstrom": 2.7, "bonds": "N at 1.71, N at 1.73, N at 1.78, N at 1.99, Bi at 2.74 Å"}, {"atom": "N36", "spin": 0.11, "from_the_added_atom_angstrom": 2.8, "bonds": "Si at 1.71, Si at 1.72, Si at 1.98 Å"}], "other_minima": [{"uncorrected_energy_over_this_in_hse06_ev": -0.25, "unpaired_electrons": 1, "carriers": "some trapped elsewhere in the film"}], "unpaired_electrons_tried_in_either_method": [1], "starts": {"HSE06": 2, "r²SCAN": 30}, "largest_force_ev_per_angstrom": 0.023, "relaxed_positions_of_atoms_that_moved_over_0.15_angstrom": {"N5": [3.0, 4.13, 1.85], "N7": [0.62, 6.16, 2.21], "N17": [0.34, 7.4, 6.57], "N30": [10.25, 2.58, 3.4], "N36": [2.1, 5.92, 5.89], "N43": [3.34, 7.99, 5.94], "N60": [4.49, 6.27, 4.01], "Si96": [3.71, 2.77, 2.45], "Si98": [4.17, 9.46, 5.72], "Si100": [0.43, 5.62, 6.18], "Si103": [2.07, 7.54, 7.03], "Si106": [2.96, 6.82, 4.72], "Bi112": [1.71, 4.76, 3.43]}}]}